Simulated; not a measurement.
{"material": "amorphous SiO₂/largely crystalline HfO₂ with an oxide layer of 75% Be and 25% Ca", "family": "dipole layers between amorphous silica and largely crystalline hafnia", "design": {"dopant": "Be", "codopant": "Ca", "share": 25}, "added_cations_1e14_per_cm2": {"Be": 5.44, "Ca": 1.81}, "method": "Learned potentials made this structure. NEP89 quenched the two films, and PET-MAD relaxed them, and then, with every mass set to 25 u, melted the middle of the stack at 5000 K, held it at 3200 K for 4.5 ps, cooled it to 1400 K in 9 ps and then to 100 K, and relaxed it. r²SCAN at 500 eV (PAW, Γ point, dipole correction) then relaxed it for up to 12 steps, towards 0.12 eV/Å. Atoms tagged 0 stayed where the potentials put them, and those tagged 2 moved as one body. The undoped stacks' and crystalline oxides' values were calculated beforehand in the DFT code, with the same PAW files. A threshold shift is the vacuum step of a blank, which is the same stack with a layer of HfO₂, less this stack's.", "check_against_measurements": "This method missed its check: for six elements, differences between mean shifts were 0.32 V off, where 0.25 was allowed and predicting no change gives 0.44. That supports a large change's direction, and not its size. The other quantities are unchecked. No measured shift was compared for Be. No measured shift was compared for Ca.", "limits": "There is no silicon channel, gate metal or fixed charge, and the layer was put at the interface by hand. The potentials have no explicit long-range electrostatics. PET-MAD's energies favour large dipoles more than r²SCAN's do, so it probably exaggerates differences between layers. The slab's free faces can set its gap. The melt's height is fixed by an assumed volume for each oxide, which the added thickness mostly repeats.", "note": "This is one small glass. Its step scatters from glass to glass by 0.6 to 1.2 V, depending on the layer, so only the mean of many is a prediction. A state's shares are as the DFT code divides it among the atoms, and another division would give other shares.", "zero_of_the_shifts": "The blank only adds HfO₂ to HfO₂, which should shift nothing, yet its vacuum step lies 0.26 ± 0.05 V from that of the stack with no layer, for an unknown cause. So the zero of these shifts is unsure by about that much, and those from the blank were mostly more negative than the measured ones. This layer's mean shift is negative from the blank and positive from the stack with no layer, so the calculation doesn't show which way it moves a threshold.", "threshold_shift_of_all_cells_V": {"mean": -0.222, "standard_error": 0.069, "cells": 128, "mean_from_the_stack_with_no_layer": 0.042}, "r2SCAN": {"vacuum_step_hafnia_less_silica_eV": -1.433, "slab_gap_eV": 3.968, "highest_filled_state_shares": {"Si": 0.0, "O": 0.93, "Hf": 0.05, "Be": 0.02, "Ca": 0.0}, "lowest_empty_state_shares": {"Si": 0.0, "O": 0.4, "Hf": 0.6, "Be": 0.0, "Ca": 0.0}, "threshold_shift_V": 0.028, "largest_force_left_eV_per_angstrom": 3.713, "dopants": {"Be": {"effective_coordination_number": 3.43, "oxygen_bond_angstrom": 1.588, "share_of_its_oxygens_on_Si": 0.19, "share_of_its_oxygens_on_Hf": 0.81}, "Ca": {"effective_coordination_number": 5.31, "oxygen_bond_angstrom": 2.409, "share_of_its_oxygens_on_Si": 0.67, "share_of_its_oxygens_on_Hf": 0.33}}, "Si_O_Si_bridges": 47, "oxygens_on_one_Si": 4, "O_O_bonds": 0}, "structure_from_the_learned_potentials": {"cell_angstrom": [10.5, 10.5, 28.0], "elements": "Si O Si O O Si Si O Si O O O O Si O Si O O O O Si O Si O O Si Si Si O O O O Si O O Si O O O Si O O O Si O Si O O O O O O O Si Si O O O O O O O Si Si Si O Si O O Si O O O Hf O O O Hf Hf O Hf O O O O O O O O O O Hf O O O Hf O O O Hf O O O O O Hf O O O Hf O Hf O Hf Hf O Hf O O O O O Hf Hf O Hf Hf O O O Hf O Hf Hf O O Hf O O O Hf O Hf Hf Be O Be O Be Ca O O O O O Ca Be Be O Be", "tags": "0000110001101111111110100001111010101101010011010100110011100000000011001221112122121221222111111121221122212212212212111222111122122112212221111111111111111111", "positions_angstrom": [[4.75, 7.036, 8.746], [2.42, 5.132, 6.0], [0.911, 1.338, 6.265], [9.968, 1.146, 5.496], [7.842, 9.129, 10.964], [7.172, 5.468, 9.343], [4.015, 5.354, 6.378], [6.361, 6.863, 8.956], [9.177, 10.267, 5.929], [10.048, 7.898, 9.765], [5.959, 0.302, 11.973], [8.077, 5.046, 8.098], [2.567, 1.564, 14.816], [4.483, 0.899, 11.314], [6.06, 4.408, 9.771], [9.4, 8.517, 11.118], [3.447, 4.435, 10.171], [9.295, 7.328, 12.25], [3.892, 9.715, 11.464], [1.999, 8.787, 9.74], [2.046, 4.803, 9.453], [4.184, 5.686, 7.986], [3.095, 8.469, 10.885], [8.884, 2.545, 8.211], [4.571, 6.675, 5.59], [6.017, 2.934, 6.353], [1.333, 4.062, 6.594], [7.368, 0.261, 11.183], [9.81, 4.695, 12.552], [7.439, 5.702, 13.118], [2.636, 7.678, 12.218], [9.097, 10.41, 7.569], [0.473, 3.767, 11.888], [2.568, 8.235, 5.609], [3.135, 1.347, 12.202], [8.727, 3.839, 7.237], [10.302, 9.611, 11.887], [7.16, 1.012, 9.752], [7.56, 3.459, 6.148], [8.717, 5.8, 12.174], [10.188, 4.301, 6.6], [8.521, 0.897, 12.116], [1.618, 2.688, 5.759], [0.97, 7.788, 8.962], [1.719, 6.346, 9.009], [10.108, 0.839, 11.606], [4.386, 8.223, 7.686], [0.626, 0.936, 13.071], [6.209, 0.022, 7.604], [9.894, 0.518, 9.932], [0.701, 8.116, 7.427], [10.209, 9.089, 5.408], [0.962, 4.623, 10.623], [2.03, 1.798, 13.277], [6.171, 10.5, 5.974], [0.667, 1.459, 7.864], [8.1, 5.799, 10.634], [4.586, 0.794, 9.622], [4.235, 7.431, 10.215], [5.818, 1.536, 5.513], [7.659, 10.104, 5.399], [1.819, 3.884, 8.115], [4.148, 8.184, 6.063], [5.887, 1.155, 8.714], [1.2, 8.951, 6.123], [4.926, 4.071, 5.96], [9.696, 1.158, 8.455], [5.078, 9.391, 5.473], [10.387, 2.433, 11.256], [4.872, 4.064, 10.866], [1.77, 10.483, 6.134], [5.759, 2.565, 7.923], [5.991, 9.336, 16.772], [4.247, 2.557, 22.177], [0.246, 9.561, 20.589], [6.844, 4.06, 18.992], [3.318, 4.285, 15.584], [6.352, 9.758, 14.787], [6.912, 7.807, 21.074], [5.201, 5.085, 12.092], [4.249, 6.056, 22.176], [3.103, 0.808, 22.599], [6.768, 1.254, 18.797], [5.546, 7.806, 22.546], [5.607, 8.167, 13.601], [0.248, 6.059, 20.588], [5.497, 9.56, 20.59], [6.394, 7.803, 18.911], [0.294, 4.307, 22.543], [8.023, 2.557, 20.785], [8.025, 6.058, 20.783], [2.109, 8.184, 16.79], [3.144, 10.002, 17.047], [2.268, 2.182, 17.256], [1.458, 6.13, 16.751], [5.093, 6.201, 18.54], [7.192, 3.1, 16.435], [4.088, 0.796, 18.864], [8.353, 4.307, 22.596], [0.237, 5.915, 18.356], [5.494, 2.558, 20.59], [3.105, 7.808, 22.598], [0.387, 9.25, 16.689], [1.096, 7.866, 18.782], [0.243, 2.556, 20.586], [9.498, 2.556, 22.173], [3.102, 4.308, 22.601], [1.467, 0.656, 18.995], [5.544, 4.306, 22.546], [9.501, 9.556, 22.177], [4.706, 2.377, 16.506], [9.498, 6.056, 22.174], [0.296, 0.808, 22.546], [5.305, 4.276, 16.023], [1.662, 4.308, 21.073], [2.775, 9.558, 20.786], [4.914, 9.455, 18.388], [5.497, 6.057, 20.589], [9.634, 1.303, 18.114], [2.036, 9.232, 14.847], [1.55, 4.382, 19.028], [8.355, 0.809, 22.601], [4.249, 9.558, 22.175], [6.912, 0.807, 21.075], [6.069, 6.09, 16.793], [10.285, 9.804, 18.47], [7.669, 7.819, 17.07], [6.117, 3.68, 14.287], [2.772, 2.558, 20.788], [2.776, 6.056, 20.786], [5.116, 2.457, 18.527], [5.545, 0.809, 22.548], [1.661, 0.807, 21.071], [3.613, 8.313, 13.854], [3.282, 7.001, 15.362], [8.024, 9.558, 20.792], [1.663, 7.807, 21.072], [4.426, 4.382, 18.139], [8.354, 7.805, 22.6], [0.296, 7.809, 22.544], [6.911, 4.307, 21.072], [9.772, 3.947, 18.03], [8.121, 2.75, 18.111], [0.76, 2.602, 18.463], [2.726, 0.77, 17.964], [4.344, 10.084, 14.643], [2.614, 5.632, 15.801], [8.056, 8.644, 15.269], [3.121, 2.64, 15.983], [10.26, 9.558, 14.402], [8.516, 9.175, 18.19], [7.137, 1.008, 14.71], [3.81, 7.728, 18.203], [5.04, 2.546, 11.308], [9.074, 6.533, 17.549], [6.19, 7.306, 11.712], [6.916, 2.452, 14.986], [6.266, 4.702, 13.147], [1.6, 3.371, 13.001], [3.014, 0.018, 15.323]]}, "structure_after_r2SCAN": {"cell_angstrom": [10.5, 10.5, 28.0], "elements": "Si O Si O O Si Si O Si O O O O Si O Si O O O O Si O Si O O Si Si Si O O O O Si O O Si O O O Si O O O Si O Si O O O O O O O Si Si O O O O O O O Si Si Si O Si O O Si O O O Hf O O O Hf Hf O Hf O O O O O O O O O O Hf O O O Hf O O O Hf O O O O O Hf O O O Hf O Hf O Hf Hf O Hf O O O O O Hf Hf O Hf Hf O O O Hf O Hf Hf O O Hf O O O Hf O Hf Hf Be O Be O Be Ca O O O O O Ca Be Be O Be", "tags": "0000110001101111111110100001111010101101010011010100110011100000000011001221112122121221222111111121221122212212212212111222111122122112212221111111111111111111", "positions_angstrom": [[4.75, 7.036, 8.746], [2.42, 5.132, 6.0], [0.911, 1.338, 6.265], [9.968, 1.146, 5.496], [7.79, 9.178, 10.92], [7.156, 5.464, 9.344], [4.015, 5.354, 6.378], [6.361, 6.863, 8.956], [9.177, 10.267, 5.929], [10.053, 7.924, 9.777], [5.882, 0.319, 12.026], [8.077, 5.046, 8.098], [2.355, 1.878, 14.6], [4.391, 0.966, 11.266], [6.034, 4.399, 9.76], [9.371, 8.584, 11.094], [3.368, 4.443, 10.198], [9.225, 7.44, 12.247], [3.856, 9.756, 11.409], [1.989, 8.878, 9.631], [2.0, 4.817, 9.434], [4.184, 5.686, 7.986], [3.045, 8.528, 10.801], [8.884, 2.545, 8.211], [4.571, 6.675, 5.59], [6.017, 2.934, 6.353], [1.333, 4.062, 6.594], [7.295, 0.274, 11.198], [9.751, 4.867, 12.54], [7.341, 5.913, 13.099], [2.433, 7.778, 12.099], [9.097, 10.41, 7.569], [0.259, 3.884, 11.744], [2.568, 8.235, 5.609], [2.957, 1.394, 11.985], [8.727, 3.839, 7.237], [10.233, 9.702, 11.856], [7.117, 1.048, 9.794], [7.56, 3.459, 6.148], [8.623, 5.929, 12.163], [10.188, 4.301, 6.6], [8.407, 0.868, 12.199], [1.618, 2.688, 5.759], [0.97, 7.788, 8.962], [1.76, 6.381, 9.018], [9.97, 0.944, 11.586], [4.386, 8.223, 7.686], [0.514, 1.097, 12.936], [6.209, 0.022, 7.604], [9.853, 0.58, 9.944], [0.701, 8.116, 7.427], [10.209, 9.089, 5.408], [0.752, 4.639, 10.426], [1.904, 1.969, 13.047], [6.171, 10.5, 5.974], [0.667, 1.459, 7.864], [8.074, 5.845, 10.62], [4.569, 0.832, 9.605], [4.198, 7.471, 10.194], [5.818, 1.536, 5.513], [7.659, 10.104, 5.399], [1.819, 3.884, 8.115], [4.148, 8.184, 6.063], [5.887, 1.155, 8.714], [1.2, 8.951, 6.123], [4.926, 4.071, 5.96], [9.696, 1.158, 8.455], [5.078, 9.391, 5.473], [10.0, 2.578, 11.258], [4.83, 4.119, 10.859], [1.77, 10.483, 6.134], [5.759, 2.565, 7.923], [5.579, 10.041, 16.454], [3.737, 3.376, 21.926], [-0.263, 10.379, 20.338], [6.334, 4.968, 18.806], [2.362, 4.801, 15.209], [5.946, 10.392, 14.394], [6.403, 8.626, 20.824], [5.135, 5.246, 11.986], [3.74, 6.874, 21.925], [2.594, 1.626, 22.348], [6.369, 1.933, 18.751], [5.036, 8.624, 22.296], [5.278, 8.266, 13.588], [-0.261, 6.878, 20.338], [4.987, 10.378, 20.34], [6.018, 8.637, 18.673], [-0.216, 5.126, 22.293], [7.513, 3.376, 20.535], [7.515, 6.876, 20.533], [1.719, 8.8, 16.744], [2.782, 10.668, 16.787], [1.767, 2.83, 16.876], [0.828, 6.926, 16.45], [4.814, 6.99, 18.29], [6.442, 3.503, 16.766], [3.768, 1.695, 18.368], [7.843, 5.126, 22.346], [-0.303, 6.646, 18.143], [4.984, 3.377, 20.339], [2.595, 8.627, 22.347], [0.118, 10.03, 16.521], [0.673, 8.59, 18.581], [-0.266, 3.375, 20.335], [8.989, 3.375, 21.922], [2.593, 5.126, 22.351], [1.102, 1.446, 18.739], [5.035, 5.125, 22.295], [8.991, 10.375, 21.926], [4.209, 3.272, 16.002], [8.988, 6.875, 21.923], [-0.213, 1.627, 22.295], [4.285, 5.501, 15.64], [1.152, 5.126, 20.822], [2.265, 10.377, 20.536], [4.554, 10.294, 18.095], [4.987, 6.875, 20.338], [9.247, 2.07, 17.925], [1.748, 9.392, 14.76], [1.109, 5.161, 18.754], [7.845, 1.628, 22.35], [3.739, 10.376, 21.925], [6.402, 1.626, 20.824], [5.677, 6.995, 16.521], [9.858, 10.602, 18.229], [7.219, 8.608, 16.763], [5.56, 4.547, 14.492], [2.262, 3.377, 20.537], [2.266, 6.875, 20.536], [4.884, 3.356, 18.027], [5.035, 1.628, 22.297], [1.152, 1.625, 20.821], [3.349, 8.49, 13.744], [3.071, 7.06, 15.253], [7.514, 10.376, 20.542], [1.154, 8.626, 20.822], [3.946, 5.24, 17.684], [7.845, 8.623, 22.35], [-0.214, 8.627, 22.294], [6.401, 5.126, 20.822], [9.321, 4.706, 17.819], [7.745, 3.452, 18.183], [0.385, 3.372, 18.162], [2.337, 1.523, 17.642], [3.936, 10.336, 14.304], [1.791, 6.145, 15.526], [7.71, 9.392, 14.959], [2.613, 3.214, 15.597], [9.954, 9.854, 14.303], [8.119, 9.979, 17.85], [6.042, 1.779, 14.604], [3.467, 8.486, 17.97], [4.974, 2.599, 11.348], [8.57, 7.305, 17.371], [6.102, 7.501, 11.718], [5.517, 3.02, 15.395], [6.052, 5.093, 13.22], [1.514, 3.504, 12.692], [2.728, 0.372, 15.142]]}, "run_times": ["melt and quench of 2 cells with the learned potential PET-MAD, 64 runs (160 atoms): 3,147 to 11,234 s each on 4 vCPUs (AMD EPYC, Intel Xeon).", "r²SCAN relaxation, 128 runs (160 atoms): 100 to 1,109 s each on 16 vCPUs (AMD EPYC, Intel Xeon).", "HSE06 single point, 4 runs (160 atoms): 388 to 697 s each on 16 vCPUs (AMD EPYC, Intel Xeon)."]}